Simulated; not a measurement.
{"formula": "RuSi0.25Ge0.75", "space_group": "P2_13", "property": "random alloy", "of": {"alloy": "RuSi1-xGex", "x": 0.75}, "method": {"name": "r²SCAN on a special quasirandom cell of 128 atoms, at 0 K and without the entropy of mixing; the gap is HSE06's without spin–orbit coupling, self-consistent on one k-point, plus what a dense mesh adds in the end members, and with degenerate band edges averaged", "program": "The DFT code, and icet 4.0 for the arrangement", "known_error": "In our tests on 13 compounds of Ru, Rh or Os without moments, to which it gave under 2.3 eV, HSE06's gap was always wider than the measured one, by 0.35 eV on average; in 15 alloys, mostly of tetrahedral semiconductors, its bowing was 0.2 eV off on average."}, "notes": ["A point with no name holds a band edge of an end member, and in the alloy may lie on a valley's slope.", "The formation energy is relative to hcp Ru, diamond Si and diamond Ge.", "Coordinates of k are in the reciprocal axes of the conventional cell."], "values": {"band_gap_eV": 0.62, "band_gap_with_spin_orbit_eV": null, "gap_type": "indirect", "valence_top_at": "near k = (0.25, 0, 0)", "conduction_bottom_at": "near k = (0.35, 0, 0.09)", "least_direct_gap_eV": 0.74, "gaps_to_the_conduction_edge_at_other_points_eV": {"near k = (0.33, 0.1, 0)": 0.64, "near k = (0.3, 0.22, 0)": 0.64}, "bowing_at_this_x_eV": 0.16, "end_members_gaps_in_this_structure_eV": {"RuSi": 0.75, "RuGe": 0.62}, "mixing_energy_meV_per_atom": 8.7, "interaction_parameter_eV_per_shared_site": 0.093, "formation_energy_eV_per_atom": -0.354, "density_g_per_cm3": 9.66, "volume_Å3_per_atom": 13.98, "volume_above_vegards_law_percent": 0.1}, "structure": {"cell": {"a": 4.818}, "sites": [["Ru", "4a", 0.1224, 0.1224, 0.1224], [{"Si": 0.25, "Ge": 0.75}, "4a", 0.4137, 0.4137, 0.4137]], "relaxed_in": "r²SCAN", "starting_structure": "one between the relaxed RuSi and RuGe, both begun in the structure of RuSi, which is a calculated one from the Materials Project"}, "ground_state": {"method": "r²SCAN", "program": "dft", "energy_above_hull_meV_per_atom": 14}, "notes_on_the_results": {"notes": ["The gap with spin–orbit coupling has no value, since an end member's gap in r²SCAN is too narrow for the coupling's change to be told. Taken as it stands, the coupling's change of −0.08 eV would give 0.54 eV.", "Among measured and predicted phases the hull is of Ru2Ge3 (Pbcn), RuSi (P2_13) and Ru, and lies 5 meV per atom below the end members in this structure, from which the mixing energy is taken.", "The structure is the supercell's average, in RuSi's symmetry, and the atoms lie up to 0.09 Å from its sites. A learned potential took the relaxation's first steps, and DFT finished it."]}, "run_times": {"this_property": ["r²SCAN single point, 10 runs (8 atoms): from 2 s (108 k-points, light settings) to 13 s (432 k-points) on 4 vCPUs (AMD EPYC), summing to 69 s.", "r²SCAN relaxation, 2 runs (8 atoms, 250 k-points): 4 s (4 steps) and 15 s (5 steps) on 4 vCPUs (AMD EPYC).", "r²SCAN relaxation (128 atoms, 2×2×2 k-mesh, 4 steps): 3.9 min on 16 vCPUs (AMD EPYC).", "r²SCAN single point with band energies, 9 runs (8 atoms): from 4 s (250 k-points, bands at 42 k-points) to 16 s (250 k-points, bands at 71 k-points) on 4 vCPUs (AMD EPYC), summing to 75 s.", "r²SCAN single point with band energies (128 atoms, 1 k-point, bands at 33 k-points): 8.5 min on 16 vCPUs (AMD EPYC).", "The learned potential PET-MAD, first guess at the structure, which DFT may not use (8 atoms): 10 s on 4 vCPUs (AMD EPYC).", "The learned potential PET-MAD, relaxations of the shaken end members, with the choice of their supercell (128 atoms): 65 s on 4 vCPUs (AMD EPYC).", "HSE06 single point with band energies, 4 runs (8 atoms, bands at 4 k-points): from 19 s (16 k-points) to 47 s (128 k-points) on 16 vCPUs (AMD EPYC), summing to 1.9 min.", "icet and the learned potential PET-MAD, search for a special quasirandom structure, and its relaxation to start DFT from (128 atoms): 59 s on 4 vCPUs (AMD EPYC).", "r²SCAN+SOC single point with band energies, 2 runs (8 atoms, 16 k-points, bands at 4 k-points): 15 to 22 s each on 4 vCPUs (AMD EPYC).", "HSE06 single point with unfolded bands (128 atoms, 1 k-point, bands at 4 k-points): 67 min on 32 vCPUs (AMD EPYC).", "Together these used 40 vCPU-hours.", "Its runs, timed or not, include those on its pure end members."]}}